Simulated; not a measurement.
{"formula": "Ho2Au2Sn", "space_group": "P4_2/mnm", "property": "Bader charges", "method": {"name": "r²SCAN, with Bader's analysis of the density", "program": "our DFT code", "known_error": "In our tests on ten compounds of lanthanides with 4f in the core, our DFT code's charge on the lanthanide was 0.03 to 0.08 e higher than VASP's, and no other element's differed by more."}, "notes": ["A Bader charge is not an oxidation state: in a salt it's usually smaller, and in an alloy it also counts how the atoms share the space.", "Our own script averages the atoms' charges, and gives any maximum of the density on a bond between two like atoms of a non-metal or metalloid to those atoms.", "Electrons between the atoms, as in an electride, count as an atom's unless the density has a maximum there.", "The values leave out spin–orbit coupling.", "The remaining notes are on the crystal's structure and ground state.", "Ho is calculated as trivalent, with its 4f electrons held in the core, so their moment and levels are left out. Its PAW file is pslibrary's, regenerated with an added f projector that was set by agreement with VASP.", "The ground state's values with spin–orbit coupling are our DFT code's without it, plus the changes that VASP finds in r²SCAN, since our DFT code can't add it with our PAW files that hold 4f electrons in the core."], "caution": "The crystal's structure or ground state is in some doubt; see the notes after the results.", "structure": {"cell": {"a": 7.822, "c": 7.454}, "sites": [["Ho", "4f", 0.1591, 0.1591, 0], ["Ho", "4g", 0.3185, 0.6815, 0], ["Au", "8j", 0.3722, 0.3722, 0.2258], ["Sn", "4d", 0, 0.5, 0.25]], "relaxed_in": "r²SCAN", "starting_structure": "a calculated one from the Materials Project"}, "values": {"mean_charges_e": {"Ho": 1.67, "Au": -1.45, "Sn": -0.44}, "mean_basin_volumes_Å3": {"Ho": 16.1, "Au": 26.4, "Sn": 28.9}}, "ground_state": {"method": "r²SCAN", "program": "our DFT code", "energy_above_hull_meV_per_atom": 39, "magnetic_order_without_4f_moments": "none"}, "notes_on_the_results": {"notes": ["The remaining notes are on the crystal's structure and ground state.", "Learned potentials relaxed some other structures of this formula and put them higher, and DFT didn't calculate them, so one may still be lower."]}, "run_times": {"this_property": ["Our DFT code, r²SCAN single point with Bader charges (20 atoms, 200 k-points): 25 s on 16 vCPUs (AMD EPYC)."]}}